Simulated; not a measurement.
{"formula": "YZr2Cu6", "space_group": "P6/mmm", "property": "optical response and colour of a metal", "method": {"name": "r²SCAN", "program": "dft", "known_error": "In our tests on 21 metals, its reflectance near 633 nm missed the measured one by 4 percentage points in the median, but by 19 to 28 in copper, TiN and AuAl₂, and in an earlier test by 38 in VN."}, "notes": ["The spectrum is that of independent particles, without local fields or spin–orbit coupling. The free electrons' damping isn't calculated, but taken as 0.1 eV. The transitions between bands are smeared by 0.1 eV, and their lifetimes, which would smooth peaks and dips, are left out.", "A reflectance is a flat surface's at normal incidence, and the colour is that of its mirror reflection in daylight. They and ε are means over polarisations. The film is free-standing and has that mean ε, and the sunlight is AM1.5G. The sphere is far smaller than the wavelength, and a value for a range is a mean over photon energy. The dip is the lowest clear local minimum from 390 to 750 nm, and its place is only rough.", "r²SCAN puts the filled d bands of Cu too high, so any transitions from them begin too low, in a true metal by some tenths of an eV.", "The lowest plasmon is taken as the first energy at which ε₁ rises through zero with an ε₂ under 2, or under 5 if that zero is sharp. The strongest peak of energy loss can lie far higher. Over 8 eV ε₁ often grazes zero, so the plasmon can be many eV wide, and another zero could have counted. Its energy hasn't been tested against measurement."], "structure": {"cell": {"a": 7.355, "c": 3.07}, "sites": [["Y", "1a", 0, 0, 0], ["Zr", "2c", "1/3", "2/3", 0], ["Cu", "6k", 0.3369, 0, 0.5]], "relaxed_in": "r²SCAN", "starting_structure": "a calculated one from the Alexandria database"}, "values": {"unscreened_plasma_energy_of_free_electrons_eV": 4.22, "polarisation_of_plasmon_and_onset": "none, as they are those of the mean ε", "lowest_plasmon_eV": 13.51, "interband_onset_eV": null, "reflectance_percent": {"450 nm": 47, "550 nm": 60, "633 nm": 73, "650 nm": 73}, "permittivity_at_633_nm": {"ε1": -16, "ε2": 16}, "dip_in_reflectance": {"wavelength_nm": 740, "reflectance_percent": 69}, "interband_ε2": {"0.5 eV": 88, "0.75 eV": 64, "1 eV": 47, "1.25 eV": 41, "1.5 eV": 30, "2 eV": 14, "3 eV": 11, "5 eV": 5.7}, "plasmonic_quality_−ε1/ε2_at_633_nm": 1.0, "colour_CIELAB": {"L*": 83, "a*": 6, "b*": 13, "C*": 14}, "sunlight_absorbed_by_an_opaque_piece_percent": 34, "daylight_through_a_10_nm_film_percent": 32, "width_of_hyperbolic_range_eV": 0.0, "absorption_of_a_small_sphere_in_water_um2_per_um3": {"400 to 700 nm": 20, "700 to 1350 nm": 3.9}, "mean_interband_ε2_from_800_to_2500_nm": 52}, "ground_state": {"method": "r²SCAN", "program": "dft", "energy_above_hull_meV_per_atom": 66, "magnetic_order": "none"}, "notes_on_the_results": {"notes": ["With the transitions between bands, the lowest plasmon lies at 13.51 eV, where the mean ε₁ rises through zero and ε₂, with the free electrons' part, is 0.72.", "Up to 8 eV, the mean ε₂ of the transitions between bands has a local peak of 6.1 at 5.8 eV. It is already over 1 at 0.3 eV, the lowest energy that is looked at, so no onset is given. A clear window, in which it stays under 1 just above the plasmon, is looked for only where the plasmon lies under 5 eV.", "At 633 nm, depending on the polarisation, it reflects 71% across c and 78% along c, a contrast of 7 points.", "The absorption of a small sphere of it in water has no strong, clear peak between 0.5 and 5 eV, but rises to 82 μm² per μm³ by 5 eV. The sphere's plasmon needs ε₁ near −3.5 and a small ε₂.", "From 5.26 eV to 5.93 eV, ε₁ is negative for one polarisation and positive for another, and that is the widest of several such stretches. But to count as hyperbolic it has to be larger in size than ε₂ in both, and no such range is 0.05 eV wide. Within that stretch it comes nearest at 5.48 eV, where ε is 0.96 + 5.5i across c and −2.1 + 5.8i along c."]}, "run_times": {"this_property": ["r²SCAN single point with independent-particle optics (9 atoms, 504 k-points, 136 bands, k·p interpolation between the k-points): 76 s on 4 vCPUs (AMD EPYC)."]}}